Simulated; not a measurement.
{"formula": "LaY2Ni9", "space_group": "R-3m", "property": "surface energy and work function", "of": {"face": "(1 0 -1 1)", "terminations": ["La, with Ni at 0.35 Å beneath it as cut", "Ni, with Y at 0.25 Å beneath it as cut"]}, "method": {"name": "r²SCAN on a slab", "program": "dft", "known_error": "In our r²SCAN tests on four faces of Fe and Ni, work functions were 0.25 to 1.0 eV too low, and Fe's mean surface energy matched measurement; other magnets' are untested."}, "notes": ["The slab was started in the crystal's magnetic order, and no other was tried at the face.", "The surface stress is rough: in our test on one face of a metal, it went from 0.8 to 1.9 N/m with the mesh and the thickness.", "The cut breaks 22.1 La–Ni (2.88 to 3.20 Å), 19.6 Y–Ni (2.85 to 3.04 Å), 17.2 Ni–Ni (2.46 to 2.88 Å), 4.9 Y–Y (3.16 Å) and 2.5 La–Y (3.38 Å) bonds per nm², for the two new faces together.", "The slab's two sides differ, so its energy and stress are their means, and any pair of numbers is in the order of the terminations.", "The slab is bare and stoichiometric. A learned potential (PET-OMat) chose its cut and starting positions, from which r²SCAN relaxed it, with its middle held. A reconstruction may have been missed, and no other thickness was tried."], "caution": "The crystal's structure or ground state is in some doubt; see the notes after the results.", "structure": {"cell": {"a": 4.987, "c": 24.167}, "sites": [["La", "3a", 0, 0, 0], ["Y", "6c", 0, 0, 0.1398], ["Ni", "3b", 0, 0, 0.5], ["Ni", "6c", 0, 0, 0.333], ["Ni", "18h", 0.1661, 0.8339, 0.2505]], "relaxed_in": "r²SCAN", "starting_structure": "a calculated one from the Open Quantum Materials Database", "slab": {"atoms": 36, "thickness_A": 12.8, "surface_cell": {"a": 4.99, "b": 8.55, "gamma": 106.9}}}, "values": {"mean_surface_energy_J_per_m2": 1.7, "work_function_eV": [2.79, 3.4], "mean_tensile_surface_stress_averaged_over_directions_N_per_m": 2.7, "outer_atoms_move_out_from_slab_middle_A": [{"La": -0.19}, {"Ni": -0.22}]}, "ground_state": {"method": "r²SCAN", "program": "dft", "energy_above_hull_meV_per_atom": 5, "magnetic_order": "ferromagnetic"}, "notes_on_the_results": {"notes": ["Another cut of this face gives 1.69 J/m².", "The remaining notes are on the crystal's structure and ground state.", "DFT often gives a metal weak moments that the real one lacks, so this one's may not be real."]}, "run_times": {"this_property": ["The learned potential PET-OMat, first guess at the structure, which DFT may not use (12 atoms): 11 s on 4 vCPUs (AMD EPYC).", "The learned potential PET-OMat, screening and relaxations of candidate slabs, 3 runs (at most 96 atoms): from 65 s (1 face) to 3.8 min (12 faces) on 16 vCPUs (AMD EPYC), summing to 6.4 min.", "r²SCAN relaxation in a fixed cell, 5 runs (spin-polarised, cell with vacuum): from 60 s (24 atoms, 64 k-points, 4 steps) to 11 min (72 atoms, 24 k-points, 5 steps) on 16 vCPUs (Intel Xeon), summing to 30 min.", "r²SCAN single point, 10 runs (spin-polarised): from 74 s (12 atoms, 1,089 k-points) to 15 min (72 atoms, 44 k-points, cell with vacuum) on 16 vCPUs, summing to 58 min.", "Together these used 25 vCPU-hours.", "These runs were for 5 cuts of its faces together."]}}